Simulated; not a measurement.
{"material": "In(101) on Ta-ended Ta₂B(001) (CuAl₂ structure)", "family": "metal films on borides", "design": {"metal": "In(101)", "substrate": "Ta2B(001):Ta"}, "interface": "In(101) on Ta-ended Ta₂B(001) (CuAl₂ structure)", "metal_structure": "body-centred tetragonal", "model": "A clean film on a clean face, at 0 K. It is strained to a common cell with at least six of its atoms to a layer, and never to a smaller one or a multiple of that, even where the two lattices match, so it usually meets the face at many different sites. The work of adhesion is the work to part them, or twice the metal's surface energy if that is less. The contact angle follows from it by the Young–Dupré equation.", "method": "r²SCAN+rVV10 with PAW at 450 eV, in the DFT code. The learned potential PET-MAD searched for the face's reconstruction and the film's placing, and DFT relaxed the lowest that it found, with the ceramic's lower half held and the film's outer layers rigid. There is no dipole correction. Each material's crystal and surface energy, and an insulator's band edges, were calculated once beforehand, and aren't among this design's timed runs.", "check_against_measurements": {"summary": "The work of adhesion was compared with published wetting, mostly read at second hand (Samsonov 1973, Passerone 2006 and 2007, and others). Nearly all is of liquid drops, whose works were divided by 0.78, the median ratio of the liquids' measured tensions to the calculated surface energies. On 18 pairs, changes were 1.21 J/m² off, against 1.36 for predicting none. All 18 were calculated to wet fully, though 13 were measured at over 90°, perhaps on oxidised faces. Each value is then twice the metal's surface energy, whatever the substrate. With one disputed pair, Cu on TiB₂, the method is no better than predicting no change. The height is unchecked. Those pairs are all on TiB₂, ZrB₂ and HfB₂, so the other borides are unchecked, as are films of Sb, Bi and compounds.", "properties": {"work of adhesion": {"bar": "missed, with an error in a change of 1.21 J/m² where at most 0.45 was allowed, and 55% of signs right where 80% were needed", "least_change_taken_as_resolved": "1.3 J/m²"}}}, "known_limit": "The work to part is the strained film's, while the metal's surface energy is the unstrained one. The contact angle, the cap on the work of adhesion and any interface energy therefore mix the two, and may be biased where the strain changes the film's area by over 5%, as it does in this cell. The size of that bias wasn't calculated.", "warnings": ["This face's ending names its highest atoms, or an ionic crystal's highest cation, which needn't make up its whole outer plane."], "work_of_adhesion_J_per_m2": 1.03, "work_to_part_J_per_m2": 2.57, "work_to_part_before_sides_relax_J_per_m2": 2.84, "work_to_part_by_PET_MAD_J_per_m2": 2.29, "given_back_as_sides_relax_J_per_m2": {"film": 0.18, "ceramic": 0.09}, "contact_angle_degrees": 0, "metal_surface_energy_J_per_m2": 0.52, "ceramic_surface_energy_mean_of_both_faces_J_per_m2": 3.34, "first_layer_above_highest_ceramic_atom_angstrom": 2.42, "first_layer_to_nearest_ceramic_atom": {"In–Ta": {"least_angstrom": 2.87, "mean_angstrom": 2.91, "film_atoms": 10, "film_atoms_near_the_least": 10, "near_means_within_angstrom": 0.35}, "In–B": {"least_angstrom": 3.59, "mean_angstrom": 4.02, "film_atoms": 10, "film_atoms_near_the_least": 4, "near_means_within_angstrom": 0.35}}, "in_the_top_angstrom_of_a_cell_of_the_bare_face": "4 Ta", "area_angstrom2": 100.1, "film_principal_strains": [0.0503, 0.0029], "angle_as_laid_between_film_shortest_in_plane_bond_and_face_shortest_repeat_degrees": 31.0, "k_mesh": [5, 2, 1], "crystals": ["Ta₂B is indexed in I4/mcm, with a = 5.775 Å, c = 4.853 Å, as DFT relaxed it. It started from the Crystallography Open Database's entry 1511330, which PET-MAD relaxed first."], "structure_relaxed_by_PET_MAD": {"cell_angstrom": [[5.775, 0.0, 0.0], [0.0, 17.326, 0.0], [0.0, 0.0, 29.453]], "elements": ["Ta", "Ta", "Ta", "Ta", "Ta", "Ta", "Ta", "Ta", "Ta", "Ta", "Ta", "Ta", "B", "B", "B", "B", "B", "B", "Ta", "Ta", "Ta", "Ta", "Ta", "Ta", "Ta", "Ta", "Ta", "Ta", "Ta", "Ta", "B", "B", "B", "B", "B", "B", "Ta", "Ta", "Ta", "Ta", "Ta", "Ta", "Ta", "Ta", "Ta", "Ta", "Ta", "Ta", "B", "B", "B", "B", "B", "B", "Ta", "Ta", "Ta", "Ta", "Ta", "Ta", "Ta", "Ta", "Ta", "Ta", "Ta", "Ta", "B", "B", "B", "B", "B", "B", "In", "In", "In", "In", "In", "In", "In", "In", "In", "In", "In", "In", "In", "In", "In", "In", "In", "In", "In", "In", "In", "In", "In", "In", "In", "In", "In", "In", "In", "In", "In", "In", "In", "In", "In", "In", "In", "In", "In", "In"], "positions_angstrom": [[4.686, 15.452, 13.472], [4.743, 3.833, 13.457], [4.739, 9.692, 13.474], [1.007, 13.463, 13.453], [1.076, 1.878, 13.462], [1.058, 7.643, 13.48], [1.826, 16.291, 13.476], [1.891, 4.804, 13.452], [1.832, 10.548, 13.438], [3.91, 12.516, 13.457], [3.924, 1.024, 13.469], [3.964, 6.795, 13.488], [2.87, 14.431, 12.212], [2.898, 2.886, 12.186], [2.897, 8.66, 12.282], [-0.006, 17.322, 12.289], [0.014, 5.769, 12.247], [-0.012, 11.551, 12.198], [1.914, 12.517, 11.025], [1.913, 0.96, 11.022], [1.928, 6.751, 11.03], [4.799, 13.471, 11.024], [4.82, 1.908, 11.02], [4.807, 7.69, 11.031], [3.854, 16.359, 11.025], [3.866, 4.813, 11.027], [3.845, 10.571, 11.022], [0.953, 15.415, 11.025], [0.968, 3.86, 11.028], [0.97, 9.621, 11.018], [-0.002, -0.003, 9.82], [0.008, 5.778, 9.848], [-0.005, 11.547, 9.87], [2.879, 14.44, 9.866], [2.892, 2.885, 9.881], [2.89, 8.658, 9.827], [4.812, 15.401, 8.572], [4.812, 3.85, 8.572], [4.812, 9.626, 8.572], [0.963, 13.475, 8.572], [0.963, 1.925, 8.572], [0.963, 7.7, 8.572], [1.925, 16.363, 8.572], [1.925, 4.812, 8.572], [1.925, 10.588, 8.572], [3.85, 12.513, 8.572], [3.85, 0.963, 8.572], [3.85, 6.738, 8.572], [2.888, 14.438, 7.351], [2.888, 2.888, 7.351], [2.888, 8.663, 7.351], [5.775, 17.325, 7.35], [5.775, 5.775, 7.35], [5.775, 11.55, 7.35], [1.92, 12.518, 6.147], [1.92, 0.968, 6.147], [1.92, 6.743, 6.147], [4.807, 13.47, 6.148], [4.807, 1.92, 6.148], [4.807, 7.695, 6.148], [3.855, 16.358, 6.148], [3.855, 4.808, 6.148], [3.855, 10.583, 6.148], [0.967, 15.405, 6.148], [0.967, 3.854, 6.148], [0.967, 9.63, 6.148], [5.775, 17.325, 5.5], [5.775, 5.774, 5.5], [5.775, 11.55, 5.5], [2.887, 14.438, 5.5], [2.887, 2.888, 5.5], [2.887, 8.663, 5.5], [5.518, 8.466, 15.974], [8.972, 10.65, 15.974], [6.034, 11.784, 15.818], [8.892, 14.075, 15.836], [6.092, 15.224, 15.981], [8.663, 17.3, 15.965], [5.444, 19.227, 15.98], [8.421, 20.543, 15.834], [5.549, 22.642, 15.845], [8.3, 6.639, 15.989], [8.608, 10.183, 18.772], [5.765, 12.069, 18.703], [8.649, 13.622, 18.701], [5.719, 15.511, 18.794], [8.686, 17.208, 18.808], [5.864, 18.924, 18.79], [8.732, 20.679, 18.713], [5.831, 22.366, 18.723], [8.744, 24.127, 18.797], [5.838, 8.545, 18.802], [9.582, 8.613, 21.254], [6.694, 10.346, 21.254], [9.582, 12.078, 21.254], [6.694, 13.811, 21.254], [9.582, 15.543, 21.254], [6.694, 17.276, 21.254], [9.582, 19.008, 21.254], [6.694, 20.741, 21.254], [9.582, 22.474, 21.254], [6.694, 24.206, 21.254], [4.676, 10.514, 23.953], [7.563, 12.246, 23.953], [4.676, 13.979, 23.953], [7.563, 15.712, 23.953], [4.676, 17.444, 23.953], [7.563, 19.177, 23.953], [4.676, 20.909, 23.953], [7.563, 22.642, 23.953], [4.676, 24.374, 23.953], [7.563, 8.781, 23.953]]}, "structure_relaxed_by_DFT": {"cell_angstrom": [[5.775, 0.0, 0.0], [0.0, 17.326, 0.0], [0.0, 0.0, 29.453]], "elements": ["Ta", "Ta", "Ta", "Ta", "Ta", "Ta", "Ta", "Ta", "Ta", "Ta", "Ta", "Ta", "B", "B", "B", "B", "B", "B", "Ta", "Ta", "Ta", "Ta", "Ta", "Ta", "Ta", "Ta", "Ta", "Ta", "Ta", "Ta", "B", "B", "B", "B", "B", "B", "Ta", "Ta", "Ta", "Ta", "Ta", "Ta", "Ta", "Ta", "Ta", "Ta", "Ta", "Ta", "B", "B", "B", "B", "B", "B", "Ta", "Ta", "Ta", "Ta", "Ta", "Ta", "Ta", "Ta", "Ta", "Ta", "Ta", "Ta", "B", "B", "B", "B", "B", "B", "In", "In", "In", "In", "In", "In", "In", "In", "In", "In", "In", "In", "In", "In", "In", "In", "In", "In", "In", "In", "In", "In", "In", "In", "In", "In", "In", "In", "In", "In", "In", "In", "In", "In", "In", "In", "In", "In", "In", "In"], "positions_angstrom": [[4.702, 15.416, 13.416], [4.722, 3.807, 13.402], [4.761, 9.685, 13.413], [1.004, 13.481, 13.398], [1.075, 1.93, 13.393], [1.029, 7.65, 13.422], [1.845, 16.3, 13.423], [1.894, 4.816, 13.392], [1.829, 10.59, 13.38], [3.929, 12.482, 13.405], [3.893, 1.016, 13.409], [3.95, 6.769, 13.427], [2.877, 14.429, 12.186], [2.888, 2.888, 12.116], [2.892, 8.664, 12.303], [-0.007, 17.325, 12.318], [0.004, 5.767, 12.214], [-0.004, 11.552, 12.134], [1.931, 12.509, 10.986], [1.915, 0.939, 10.985], [1.934, 6.745, 10.994], [4.811, 13.486, 10.987], [4.832, 1.909, 10.986], [4.81, 7.706, 10.995], [3.851, 16.373, 10.992], [3.852, 4.828, 10.988], [3.831, 10.573, 10.984], [0.945, 15.411, 10.992], [0.948, 3.851, 10.987], [0.965, 9.604, 10.983], [-0.003, -0.004, 9.767], [0.004, 5.782, 9.828], [-0.004, 11.546, 9.872], [2.881, 14.443, 9.844], [2.889, 2.884, 9.888], [2.888, 8.658, 9.778], [4.812, 15.401, 8.572], [4.812, 3.85, 8.572], [4.812, 9.626, 8.572], [0.963, 13.475, 8.572], [0.963, 1.925, 8.572], [0.963, 7.7, 8.572], [1.925, 16.363, 8.572], [1.925, 4.812, 8.572], [1.925, 10.588, 8.572], [3.85, 12.513, 8.572], [3.85, 0.963, 8.572], [3.85, 6.738, 8.572], [2.888, 14.438, 7.351], [2.888, 2.888, 7.351], [2.888, 8.663, 7.351], [5.775, 17.325, 7.35], [5.775, 5.775, 7.35], [5.775, 11.55, 7.35], [1.92, 12.518, 6.147], [1.92, 0.968, 6.147], [1.92, 6.743, 6.147], [4.807, 13.47, 6.148], [4.807, 1.92, 6.148], [4.807, 7.695, 6.148], [3.855, 16.358, 6.148], [3.855, 4.808, 6.148], [3.855, 10.583, 6.148], [0.967, 15.405, 6.148], [0.967, 3.854, 6.148], [0.967, 9.63, 6.148], [5.775, 17.325, 5.5], [5.775, 5.774, 5.5], [5.775, 11.55, 5.5], [2.887, 14.438, 5.5], [2.887, 2.888, 5.5], [2.887, 8.663, 5.5], [5.485, 8.452, 15.904], [9.05, 10.744, 15.894], [6.089, 11.796, 15.762], [8.948, 14.067, 15.764], [6.171, 15.213, 15.905], [8.7, 17.267, 15.907], [5.379, 19.305, 15.891], [8.356, 20.529, 15.769], [5.491, 22.651, 15.767], [8.236, 6.602, 15.905], [8.62, 10.245, 18.667], [5.826, 12.142, 18.619], [8.718, 13.709, 18.624], [5.729, 15.579, 18.686], [8.723, 17.304, 18.728], [5.904, 18.957, 18.67], [8.736, 20.734, 18.622], [5.83, 22.436, 18.631], [8.775, 24.222, 18.684], [5.875, 8.583, 18.703], [9.574, 8.587, 21.161], [6.686, 10.32, 21.161], [9.574, 12.052, 21.161], [6.686, 13.785, 21.161], [9.574, 15.518, 21.161], [6.686, 17.25, 21.161], [9.574, 18.983, 21.161], [6.686, 20.715, 21.161], [9.574, 22.448, 21.161], [6.686, 24.18, 21.161], [4.668, 10.488, 23.86], [7.555, 12.221, 23.86], [4.668, 13.953, 23.86], [7.555, 15.686, 23.86], [4.668, 17.418, 23.86], [7.555, 19.151, 23.86], [4.668, 20.884, 23.86], [7.555, 22.616, 23.86], [4.668, 24.349, 23.86], [7.555, 8.756, 23.86]]}, "work_of_adhesion_is_capped": "The calculated work to part is larger than the metal's own work of cohesion, so the work of adhesion is the latter. The work to part is the interface's, and a margin of under about 0.1 J/m² doesn't settle which would break first.", "run_times": ["search of a film's placings with PET-MAD (112 atoms): 83 s on 16 vCPUs (AMD EPYC).", "r²SCAN+rVV10 relaxation of a slab, 5 runs (40 to 112 atoms): 72 to 627 s each on 16 vCPUs (AMD EPYC, Intel Xeon)."]}